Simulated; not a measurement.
{"formula": "Hf6NiGa2", "space_group": "P-62m", "property": "electric field gradients and quadrupole couplings", "method": {"name": "r²SCAN", "program": "our DFT code", "known_error": "In our tests on 74 crystals, 83 quadrupole couplings of various elements lay typically 10% from the measured ones, and within 25% four times in five, though small ones can be far off."}, "notes": ["The gradients are for atoms at rest. Vzz is the tensor's principal value of largest size. A coupling is the size of eQVzz/h, for the isotope's tabulated quadrupole moment Q (Stone, IAEA, INDC(NDS)-0833, 2021). A site's number counts its element's sites in the structure's order.", "Spin–orbit coupling is left out, which can move the gradients at and beside Hf. In our tests it moved some heavy elements' by next to nothing, and Bi's in Bi₂Se₃ by over half.", "The gradient at Ni is less sure than the known error says. In our repeats of gradients over 0.3 × 10²¹ V/m² that passed our other checks, our DFT code's and VASP's sizes differed by over a quarter at 17 of 48 sites of Ni and 12 of 44 of Ir, against 4% of all others."], "caution": "Some of these results are doubtful; see the notes after them.", "values": {"sites": {"Hf1": {"Vzz_1e21_V_per_m2": -17.2, "asymmetry": 0.88, "isotope": "177Hf", "quadrupole_coupling_size_MHz": 1401, "highest_NQR_line_MHz": 275}, "Hf2": {"Vzz_1e21_V_per_m2": -6.39, "asymmetry": 0.2, "isotope": "177Hf", "quadrupole_coupling_size_MHz": 521, "highest_NQR_line_MHz": 111}, "Ni": {"Vzz_1e21_V_per_m2": 9.44, "asymmetry": 0.0, "isotope": "61Ni", "quadrupole_coupling_size_MHz": 37.0, "highest_NQR_line_MHz": 18.5}, "Ga": {"Vzz_1e21_V_per_m2": 9.48, "asymmetry": 0.0, "Vzz_axis": "along c", "isotope": "69Ga", "quadrupole_coupling_size_MHz": 39.2, "highest_NQR_line_MHz": 19.6}}}, "structure": {"cell": {"a": 7.72, "c": 3.343}, "sites": [["Hf", "3f", 0.4018, 0, 0], ["Hf", "3g", 0.7475, 0, 0.5], ["Ni", "1a", 0, 0, 0], ["Ga", "2d", "1/3", "2/3", 0.5]], "relaxed_in": "r²SCAN", "starting_structure": "a calculated one from the Open Quantum Materials Database"}, "ground_state": {"method": "r²SCAN", "program": "our DFT code", "energy_above_hull_meV_per_atom": 0, "magnetic_order": "none"}, "notes_on_the_results": {"notes": ["By Löwdin's projections, Ga's p orbital along the axis of Vzz holds 0.73 electrons, and the two across it 0.96 each on average. These counts move charge from anions to cations, so they compare only between sites with like neighbours, and to about 0.03 electron. In our tests such counts followed large changes of a gradient, but not always those of about 10%.", "At Hf1, Hf2 and Ni, a coarser mesh of k-points may change the gradient by up to a quarter, or by 0.04 × 10²¹ V/m² where it is small.", "Where the asymmetry is near 1, Vzz's sign and axis say little."]}, "run_times": {"this_property": ["Our DFT code, r²SCAN single point with electric field gradients (9 atoms, 2,904 k-points): 41 s on 16 vCPUs (AMD EPYC).", "Our DFT code, r²SCAN single point with electric field gradients (9 atoms, 1,539 k-points): 61 s on 4 vCPUs (AMD EPYC).", "Our DFT code, r²SCAN single point (9 atoms, 735 k-points): 61 s on 4 vCPUs (AMD EPYC).", "Together these used 19 vCPU-minutes."]}}